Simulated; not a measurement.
{"formula": "Cu2HfSe3", "space_group": "C2/m", "property": "point defect", "of": {"defect": "N on Se's site", "site": ["Se", "4i", 0.0848, 0, 0.8328]}, "method": {"name": "r²SCAN supercell at one k-point, searched from several starting structures in PBEsol, corrected for its size, and set against HSE06's band edges", "program": "VASP 6.6.1, with our DFT code for the band edges and the permittivity, and pydefect 0.10.1 for the correction", "known_error": "Twenty-four acceptors' levels were 0.26 eV from measured ones on average, and mostly too deep; formation energies were 0.5 eV off for Schottky and Frenkel pairs, nearly all in halides, and a like calculation of neutral oxygen vacancies was 0.8 eV off."}, "notes": ["N₂ is taken as no richer than at 1000 K and 1 bar, and all else is at 0 K.", "Only the nearest neighbours are listed, so longer bonds may be left out.", "The remaining notes are on the crystal's structure and ground state.", "r²SCAN puts Cu's and Ag's filled d levels too high, so such a compound's gap is typically 0.6 to 1.1 eV too narrow, and can close."], "structure": {"cell": {"a": 19.151, "b": 3.855, "c": 6.842, "beta": 96.83}, "sites": [["Cu", "4i", 0.045, 0, 0.1596], ["Cu", "4i", 0.2906, 0, 0.5587], ["Hf", "4i", 0.3524, 0, 0.9525], ["Se", "4i", 0.0848, 0, 0.8328], ["Se", "4i", 0.2459, 0, 0.2153], ["Se", "4i", 0.4161, 0, 0.6451]], "relaxed_in": "r²SCAN", "starting_structure": "a calculated one, made by putting other elements into a structure from the Materials Project or the Crystallography Open Database and relaxing it with the learned potential PET-OMat"}, "values": {"host_band_gap_eV": 1.27, "stable_charges": [0, -1], "transition_levels": [{"charges": "0/-1", "above_valence_band_eV": 0.04, "below_conduction_band_eV": 1.23, "kind": "shallow acceptor"}], "formation_energy_with_fermi_level_at_valence_band_top_eV": {"0": 2.16, "-1": 2.2}, "formation_energy_with_fermi_level_in_mid_gap_eV": 1.57, "growth_for_these_energies": {"favours_the_defect": "most", "chemical_potentials_from_elements_at_0_K_eV": {"N": -1.03, "Se": -0.48}, "in_equilibrium_with": ["elemental Cu", "N₂ gas at 1000 K and 1 bar", "solid HfSe₂ from the Materials Project"]}}, "ground_state": {"method": "r²SCAN", "program": "our DFT code", "energy_above_hull_meV_per_atom": 0, "magnetic_order": "none"}, "notes_on_the_results": {"notes": ["Charges from +1 to −1 were calculated, in a supercell of 48 atoms whose images lie 10.3 Å apart. There, at one mean-value k-point, away from Γ, VASP relaxed ten defect structures with PBEsol, and then, with r²SCAN, the best at each charge that the defect held. A relaxation stops, often at its first step in the second functional, once it is predicted to gain under 4 meV more in the first or 8 meV in the second, and that gain is counted. One that runs out of steps may have up to 50 meV left. The size correction (after Kumagai and Oba) uses a static permittivity of 10 to 22 by axis. Of three sites it is on the one that is lowest at a charge of −1, by 0.63 and 0.88 eV in PBEsol. Its other charges were started only there, and on another site its levels may differ.", "Aligned by the mean electrostatic potential, HSE06's valence-band top lies 0.42 eV below r²SCAN's, and its conduction-band bottom 0.10 eV above r²SCAN's, whose gap is 0.75 eV with the supercell's settings. These values leave out spin–orbit coupling, which narrows the ground state's gap by 0.04 eV. Unless it is said below, a deep level stays put while those edges move, so its depth changes by that edge's shift.", "The level (0/−1) is shallow: no deeper state of its hole was found by a search that began in PBEsol, and a hydrogen-like model with a calculated band mass of 0.56 free-electron masses binds it by roughly 0.04 eV.", "At a charge of −1, it has 2 Hf at 2.00 Å and 2 Cu at 2.09 to 2.20 Å, where Se had 2 Cu at 2.45 to 2.49 Å and 2 Hf at 2.63 Å, and lies 0.7 Å off the site."]}, "run_times": {"this_property": ["Our DFT code, r²SCAN single point (12 atoms, 36 k-points): 31 s on 4 vCPUs (Intel Xeon).", "Our DFT code, HSE06 single point with band energies (12 atoms, 64 k-points, bands at 3 k-points): 5.1 min on 16 vCPUs (Intel Xeon).", "Our DFT code, r²SCAN single point with band energies (12 atoms, 100 k-points, bands at 4 k-points): 23 s on 4 vCPUs (Intel Xeon).", "Our DFT code, r²SCAN DFPT Γ-point phonons, permittivity and Born charges with their ground state (12 atoms, 135 k-points, 600-point k-mesh for the density and further k-points of its own for the field's response): 11 min on 16 vCPUs (Intel Xeon).", "pydefect, finite-size charge corrections, 10 runs: 2 s each on 4 vCPUs (AMD EPYC), summing to 20 s.", "Its runs, timed or not, include those on the perfect crystal, and any on an element, but not those behind its hull of competing phases."]}}